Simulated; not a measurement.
{"material": "amorphous Mg₀.₆Hf₀.₄O₁.₄ on GaN", "family": "amorphous insulators on GaN and silicon carbide", "design": {"channel": "GaN", "host": "Mg", "guest": "Hf", "share": 0.4, "nitrogen": 0}, "what": "one cell of amorphous Mg₀.₆Hf₀.₄O₁.₄", "formula": "Hf19Mg28O66", "method": "Quenched from the melt with the learned potential PET-MAD, which also gave the vibrations, and relaxed with its cell in r²SCAN (our DFT code). The gap with vibrations is from one snapshot, so its difference from the gap at rest is noisy. A gap is at Γ. It passes over one filled level for every 20 anions, and up to as many empty ones that are spread over fewer than ten atoms. The optical permittivity is from r²SCAN in VASP.", "check_against_measurements": {"summary": "Barriers for holes were compared with 18 photoemission values from three groups, mostly of simple oxides on GaN. A change of insulator within one group's values was 0.63 eV off, against 1.03 eV for predicting no change, but among the metal oxides alone it was hardly better than predicting no change. Barriers for electrons failed the same check (1.6 eV off, no better than no change), and oxynitrides, the interface's own dipole and the other properties are unchecked.", "properties": {"barrier for holes": {"bar": "missed, with an error in a change of 0.63 eV, where 0.5 was allowed and predicting no change gives 1.03", "least_change_taken_as_resolved": "0.65 eV"}}, "failed": {"barrier for electrons": "an error in a change of 1.63 eV, against a bar of 0.50 and 1.60 for predicting no change"}}, "known_limit": "Against 12 measured cases on GaN and SiC, ten of this method's conduction edges were within about 0.8 eV, as often high as low. MgO's was about 3 eV too low, and that of an oxide of Al and Ti 1.5 eV too high. So a change in the barrier for electrons between insulators was no better than predicting none.", "caveats": ["By our own rule, a cell is partly crystallised if its cations' strongest Bragg peak is over half a perfect crystal's. Glassy ones have 0.15 to 0.4 of it, and some lie between.", "The hybrid's gaps of these glasses can miss those of real films by about 2 eV either way. Silica's is 9.9 eV against a measured 8.9 (Afanas'ev and Stesmans, 2000), and MgO's barriers on GaN are 2.3 eV for holes and 0.1 for electrons, against a measured 1.2 and 2.8 (Supardan and colleagues, 2019)."], "quench_ps": 15.0, "partly_crystallised": false, "density_g_cm3": 6.234, "optical_permittivity_zz": 3.496, "gap_ev": {"r2scan": 4.344, "hse06": 5.348, "dielectric_dependent_pbe0": 6.428, "dielectric_dependent_pbe0_with_vibrations": 6.179}, "cations": {"Hf": {"anions_around": 6.316, "median_bond_angstrom": 2.102}, "Mg": {"anions_around": 4.786, "median_bond_angstrom": 2.032}}, "largest_force_left_ev_angstrom": 0.054, "structure_from_learned_potential": {"lattice_angstrom": [[11.079, 0.0, 0.0], [0.0, 11.079, 0.0], [0.0, 0.0, 11.079]], "sites_fractional": [["Hf", 0.7586, 0.0193, 0.3709], ["O", 0.5037, 0.9822, 0.5515], ["O", 0.661, 0.3623, 0.8223], ["O", 0.5995, 0.1108, 0.3987], ["O", 0.623, 0.1329, 0.6724], ["Hf", 0.1882, 0.621, 0.5822], ["Hf", 0.8062, 0.3444, 0.9131], ["O", 0.7646, 0.6286, 0.4671], ["O", 0.9219, 0.2862, 0.5231], ["O", 0.4194, 0.054, 0.8295], ["O", 0.376, 0.8262, 0.9039], ["Mg", 0.1347, 0.7499, 0.1035], ["Mg", 0.16, 0.3245, 0.1438], ["O", 0.3098, 0.743, 0.6729], ["O", 0.3213, 0.4822, 0.5502], ["O", 0.5597, 0.5472, 0.0431], ["Mg", 0.5896, 0.8415, 0.1749], ["Mg", 0.7171, 0.1362, 0.146], ["O", 0.8713, 0.6919, 0.9074], ["Hf", 0.9907, 0.4063, 0.6536], ["O", 0.0502, 0.1284, 0.931], ["O", 0.151, 0.8902, 0.9771], ["Hf", 0.5351, 0.9327, 0.9071], ["Mg", 0.0935, 0.2898, 0.8732], ["Mg", 0.4652, 0.6788, 0.7362], ["Mg", 0.4292, 0.6753, 0.0042], ["O", 0.261, 0.0885, 0.0577], ["O", 0.4788, 0.9835, 0.0845], ["O", 0.0674, 0.0321, 0.5011], ["O", 0.8139, 0.4875, 0.0313], ["O", 0.555, 0.6147, 0.5831], ["Mg", 0.3109, 0.9058, 0.0709], ["Mg", 0.3556, 0.6795, 0.2838], ["O", 0.8555, 0.2088, 0.7693], ["O", 0.1648, 0.4745, 0.7143], ["O", 0.7079, 0.9753, 0.8465], ["Hf", 0.2947, 0.4137, 0.3699], ["Hf", 0.2682, 0.3149, 0.646], ["Mg", 0.1162, 0.8847, 0.6012], ["Mg", 0.9262, 0.797, 0.7789], ["O", 0.7426, 0.7031, 0.1623], ["O", 0.2764, 0.9143, 0.5048], ["O", 0.9567, 0.4175, 0.8379], ["Mg", 0.5031, 0.4423, 0.5475], ["Hf", 0.0426, 0.5778, 0.3395], ["O", 0.0504, 0.7555, 0.4729], ["O", 0.3857, 0.5742, 0.8599], ["Hf", 0.4007, 0.1402, 0.1708], ["Hf", 0.9614, 0.1233, 0.6179], ["Mg", 0.9576, 0.2794, 0.3287], ["Mg", 0.8609, 0.8392, 0.1748], ["O", 0.8163, 0.4694, 0.6484], ["Hf", 0.6712, 0.9545, 0.6415], ["O", 0.3341, 0.1321, 0.6028], ["O", 0.4922, 0.7879, 0.3202], ["Mg", 0.2304, 0.1035, 0.456], ["Mg", 0.6405, 0.2766, 0.3426], ["Hf", 0.7225, 0.6214, 0.6583], ["O", 0.8106, 0.0493, 0.5508], ["Mg", 0.23, 0.0814, 0.8722], ["O", 0.3481, 0.068, 0.3204], ["O", 0.5339, 0.8523, 0.7316], ["O", 0.266, 0.258, 0.826], ["O", 0.6515, 0.4307, 0.257], ["O", 0.2256, 0.6141, 0.3944], ["O", 0.3141, 0.7366, 0.1264], ["O", 0.7946, 0.1908, 0.003], ["O", 0.6307, 0.6156, 0.8161], ["O", 0.5643, 0.223, 0.18], ["O", 0.9, 0.4581, 0.3221], ["O", 0.7967, 0.7861, 0.661], ["O", 0.137, 0.9104, 0.2088], ["O", 0.6552, 0.34, 0.5152], ["O", 0.4668, 0.3312, 0.9835], ["O", 0.4107, 0.5167, 0.2649], ["Mg", 0.2326, 0.4971, 0.8921], ["O", 0.3301, 0.3073, 0.2012], ["Mg", 0.0693, 0.8982, 0.3666], ["Mg", 0.4251, 0.9313, 0.3996], ["Mg", 0.7182, 0.2838, 0.6701], ["O", 0.9493, 0.977, 0.7455], ["O", 0.2029, 0.9533, 0.7469], ["Mg", 0.5274, 0.4657, 0.881], ["Mg", 0.6092, 0.7133, 0.4304], ["O", 0.5857, 0.7842, 0.0037], ["O", 0.0843, 0.2488, 0.6894], ["O", 0.1314, 0.4327, 0.2797], ["O", 0.0364, 0.5264, 0.5259], ["O", 0.1236, 0.4091, 0.9999], ["O", 0.0583, 0.1882, 0.2053], ["O", 0.7102, 0.9654, 0.2013], ["Hf", 0.3672, 0.9409, 0.666], ["Hf", 0.0789, 0.0439, 0.1006], ["O", 0.2026, 0.284, 0.4727], ["O", 0.4541, 0.323, 0.6779], ["Mg", 0.793, 0.4465, 0.4639], ["O", 0.0806, 0.7376, 0.7099], ["Hf", 0.5045, 0.4071, 0.1511], ["O", 0.8962, 0.896, 0.3402], ["Hf", 0.874, 0.0581, 0.8941], ["Hf", 0.2058, 0.7822, 0.8428], ["Mg", 0.9901, 0.5496, 0.9681], ["Hf", 0.7141, 0.6515, 0.986], ["O", 0.9153, 0.9646, 0.0494], ["O", 0.1402, 0.6479, 0.9449], ["O", 0.6895, 0.8691, 0.4719], ["O", 0.8049, 0.1845, 0.2983], ["Hf", 0.506, 0.1774, 0.5408], ["Mg", 0.7847, 0.5299, 0.2089], ["O", 0.446, 0.3153, 0.4243], ["Mg", 0.4451, 0.233, 0.8381], ["Mg", 0.861, 0.7825, 0.4794], ["O", 0.0019, 0.6758, 0.1941]]}, "structure_after_r2scan": {"lattice_angstrom": [[11.4, -0.028, 0.201], [-0.028, 10.861, -0.194], [0.201, -0.194, 11.039]], "sites_fractional": [["Hf", 0.7522, 0.0274, 0.3698], ["O", 0.5046, 0.9814, 0.5556], ["O", 0.6711, 0.3671, 0.8261], ["O", 0.5941, 0.1097, 0.3994], ["O", 0.6215, 0.1355, 0.675], ["Hf", 0.1985, 0.6127, 0.587], ["Hf", 0.8101, 0.3471, 0.9129], ["O", 0.7562, 0.6238, 0.4606], ["O", 0.9231, 0.2863, 0.5232], ["O", 0.4171, 0.0506, 0.8309], ["O", 0.3767, 0.8206, 0.9025], ["Mg", 0.1381, 0.7472, 0.1047], ["Mg", 0.1646, 0.3194, 0.1463], ["O", 0.3172, 0.736, 0.6771], ["O", 0.3263, 0.48, 0.5535], ["O", 0.5595, 0.5481, 0.043], ["Mg", 0.5881, 0.8429, 0.1739], ["Mg", 0.7143, 0.1453, 0.1463], ["O", 0.8627, 0.7024, 0.9021], ["Hf", 0.9932, 0.4093, 0.6557], ["O", 0.0492, 0.1257, 0.9282], ["O", 0.1577, 0.8935, 0.9774], ["Hf", 0.5362, 0.9328, 0.9052], ["Mg", 0.0893, 0.2899, 0.8729], ["Mg", 0.4669, 0.675, 0.7419], ["Mg", 0.4303, 0.6748, 0.0048], ["O", 0.2577, 0.0949, 0.0623], ["O", 0.4741, 0.9848, 0.0815], ["O", 0.0713, 0.0278, 0.4985], ["O", 0.8141, 0.4922, 0.035], ["O", 0.5539, 0.6166, 0.5834], ["Mg", 0.3107, 0.9074, 0.0696], ["Mg", 0.354, 0.685, 0.2876], ["O", 0.8578, 0.207, 0.7672], ["O", 0.1667, 0.4735, 0.7178], ["O", 0.7071, 0.9801, 0.8462], ["Hf", 0.2971, 0.4117, 0.371], ["Hf", 0.2681, 0.3132, 0.6471], ["Mg", 0.121, 0.8888, 0.6004], ["Mg", 0.9281, 0.7901, 0.7656], ["O", 0.7393, 0.7095, 0.1611], ["O", 0.2832, 0.9071, 0.5079], ["O", 0.9608, 0.4197, 0.8429], ["Mg", 0.5025, 0.4442, 0.5497], ["Hf", 0.0458, 0.5791, 0.3421], ["O", 0.0254, 0.7509, 0.449], ["O", 0.3881, 0.5648, 0.8634], ["Hf", 0.4006, 0.1419, 0.1702], ["Hf", 0.96, 0.1221, 0.6151], ["Mg", 0.9532, 0.281, 0.3263], ["Mg", 0.8431, 0.8554, 0.1633], ["O", 0.8248, 0.4786, 0.6489], ["Hf", 0.6695, 0.9552, 0.6403], ["O", 0.3359, 0.1303, 0.6045], ["O", 0.4944, 0.7877, 0.3187], ["Mg", 0.2355, 0.0943, 0.4577], ["Mg", 0.6276, 0.2832, 0.3468], ["Hf", 0.7183, 0.6235, 0.6535], ["O", 0.8099, 0.0527, 0.5484], ["Mg", 0.229, 0.0819, 0.8758], ["O", 0.3496, 0.0625, 0.3169], ["O", 0.5373, 0.8499, 0.7305], ["O", 0.2605, 0.2612, 0.8283], ["O", 0.652, 0.4359, 0.2562], ["O", 0.2276, 0.6175, 0.4009], ["O", 0.3125, 0.7375, 0.1298], ["O", 0.7999, 0.1941, 0.0044], ["O", 0.6291, 0.6152, 0.8143], ["O", 0.5613, 0.2243, 0.1819], ["O", 0.9031, 0.4614, 0.3248], ["O", 0.7954, 0.7882, 0.655], ["O", 0.1247, 0.9088, 0.2061], ["O", 0.6552, 0.3436, 0.5223], ["O", 0.4682, 0.3257, 0.9866], ["O", 0.416, 0.5207, 0.2743], ["Mg", 0.2347, 0.4905, 0.8956], ["O", 0.3314, 0.3113, 0.2032], ["Mg", 0.0491, 0.9026, 0.3608], ["Mg", 0.4321, 0.9357, 0.4002], ["Mg", 0.7222, 0.282, 0.6708], ["O", 0.9528, 0.9741, 0.7374], ["O", 0.2068, 0.9521, 0.7478], ["Mg", 0.5296, 0.4605, 0.8805], ["Mg", 0.6044, 0.7085, 0.4265], ["O", 0.5855, 0.7858, 0.0012], ["O", 0.0836, 0.2473, 0.6854], ["O", 0.1378, 0.427, 0.2902], ["O", 0.0486, 0.5237, 0.5296], ["O", 0.1238, 0.4063, 0.0069], ["O", 0.0531, 0.1882, 0.2051], ["O", 0.7042, 0.9725, 0.197], ["Hf", 0.3699, 0.934, 0.6683], ["Hf", 0.0756, 0.0415, 0.0959], ["O", 0.2134, 0.2779, 0.474], ["O", 0.451, 0.3263, 0.6839], ["Mg", 0.7968, 0.4405, 0.4667], ["O", 0.0886, 0.7384, 0.7016], ["Hf", 0.5092, 0.4116, 0.1539], ["O", 0.8848, 0.9034, 0.3289], ["Hf", 0.8744, 0.0557, 0.8919], ["Hf", 0.2083, 0.7801, 0.8411], ["Mg", 0.9997, 0.5461, 0.9969], ["Hf", 0.7149, 0.6509, 0.9834], ["O", 0.9157, 0.9643, 0.0427], ["O", 0.1411, 0.6464, 0.9411], ["O", 0.6864, 0.869, 0.4682], ["O", 0.7971, 0.1943, 0.301], ["Hf", 0.5055, 0.1784, 0.5488], ["Mg", 0.7874, 0.537, 0.2162], ["O", 0.4526, 0.3141, 0.4255], ["Mg", 0.4332, 0.2316, 0.8407], ["Mg", 0.8489, 0.7831, 0.4667], ["O", 0.0144, 0.6438, 0.177]]}, "run_times": ["r²SCAN and HSE06 on the channel's crystal in our DFT code (4 atoms): 11 s on 16 vCPUs (Intel Xeon).", "melt, quench and vibrations of the glass with PET-MAD, 6 runs (113 atoms): 3,678 to 3,972 s each on 4 vCPUs (AMD EPYC).", "r²SCAN relaxation of the glass in our DFT code, 6 runs (113 atoms): 161 to 482 s each on 16 vCPUs (AMD EPYC, Intel Xeon).", "levels of the glass in our DFT code, once with HSE06 and twice with dielectric-dependent PBE0, 6 runs (113 atoms): 420 to 601 s each on 16 vCPUs (AMD EPYC).", "melt and quench of the insulator on the channel with PET-MAD, 10 runs (297 atoms): 685 to 2,329 s each on 16 vCPUs (AMD EPYC, Intel Xeon).", "r²SCAN relaxation of the stack in our DFT code, 10 runs (387 atoms): 509 to 1,130 s each on 16 vCPUs (Intel Xeon)."]}